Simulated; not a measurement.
{"formula": "MnGaIO6", "space_group": "P-31c", "property": "refractive index and optical absorption", "method": {"name": "r²SCAN by independent particles, moved to HSE06's gap, without excitons, local fields, phonons or spin–orbit coupling", "program": "dft", "known_error": "We have no test on magnets, and in our tests on 54 other crystals with direct gaps over 1.2 eV, it missed the refractive index measured below the gap by 3% on average."}, "notes": ["The onsets share the error of HSE06's gap. We have no test on such magnets, and in our tests on 44 magnetic insulators of 3d metals HSE06 missed the measured gap by 0.7 eV on average.", "The remaining notes are on the crystal's structure and ground state.", "r²SCAN can choose the wrong magnetic order, or give one to a crystal that really has none."], "caution": "Some of these results are doubtful; see the notes after them.", "structure": {"cell": {"a": 5.051, "c": 9.275}, "sites": [["Mn", "2b", 0, 0, 0], ["Ga", "2c", "1/3", "2/3", 0.25], ["I", "2d", "2/3", "1/3", 0.25], ["O", "12i", 0.0136, 0.3662, 0.6365]], "relaxed_in": "r²SCAN", "starting_structure": "a calculated one from the Alexandria database"}, "values": {"refractive_index_at_long_wavelengths": 1.95, "electronic_permittivity": 3.81, "refractive_index_at_589_nm": 2.01, "refractive_index_at_589_nm_by_polarisation": {"across c": 2.02, "along c": 1.98}, "birefringence_at_long_wavelengths": 0.04, "birefringence_at_589_nm": 0.036, "abbe_number": 22, "onset_of_direct_absorption_at_1_per_μm_eV": 3.24, "onset_above_band_gap_eV": 0.33, "onset_of_direct_absorption_at_10_per_μm_eV": 3.87, "direct_absorption_at_589_nm_per_μm": 0, "efficiency_of_an_ideal_solar_cell_0.5_μm_thick_by_direct_absorption_percent": 2.9}, "ground_state": {"method": "r²SCAN", "program": "dft", "energy_above_hull_meV_per_atom": 160, "magnetic_order": "antiferromagnetic"}, "notes_on_the_results": {"notes": ["Every transition is moved up by 1.54 eV, which makes the least direct gap 2.91 eV, as in HSE06. That is also its band gap.", "The transition across r²SCAN's least direct gap, at Γ, is forbidden or nearly so: its Kane energy 2|p|²/m is under 0.01 eV. The first transition at that point whose mean Kane energy is 1 eV or more lies 1.90 eV higher.", "Direct absorption that is under 1 per μm, but can still matter in a thick piece, begins at the least direct gap of 2.91 eV.", "Up to 10 eV, the mean ε₂, smoothed by 0.1 eV, has 6 peaks, of which the lowest in energy and the most prominent are 3.1 at 4.1 eV, 1.9 at 6.8 eV, 2.1 at 7.9 eV and 2.8 at 8.9 eV.", "Sunlight (AM1.5G) offers 2.4 mA/cm² above the band gap of 2.91 eV, of which a film 500 nm thick on a mirror, with no reflection at its front, absorbs 1.2. With only the radiative loss of a perfect absorber with that gap, a film's efficiency would be 2.9%. That is as uncertain as the absorption near the edge.", "The shift exceeds the gap that it corrects, so the strength of the absorption near the edge is uncertain. Where that absorption is strong, the index is uncertain too, even at long wavelengths. In a magnet one shift for all transitions is crude, and those within an ion's own shell, which colour many such crystals, are missing. If p, d or f levels of I form a band edge, spin–orbit coupling mixes them, which can brighten a weak or forbidden transition, though not one that parity forbids.", "The remaining notes are on the crystal's structure and ground state.", "Without a U, the gap in r²SCAN of a compound with moments on an open d shell can be several times too narrow."]}, "run_times": {"this_property": ["HSE06 single point with band energies (18 atoms, 48 k-points, bands at 2 k-points, spin-polarised): 71 s on 16 vCPUs (Intel Xeon).", "r²SCAN single point with independent-particle optics (18 atoms, 256 k-points, 139 bands, k·p interpolation between the k-points, spin-polarised): 64 s on 16 vCPUs (Intel Xeon).", "r²SCAN single point with independent-particle optics (18 atoms, 256 k-points, 1 k-point for the optics, 33 empty bands, spin-polarised): 28 s on 16 vCPUs (Intel Xeon).", "Together these used 43 vCPU-minutes."]}}